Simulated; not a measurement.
{"series": "Capture at the levels of Rh_Si in 3C-SiC", "what_changes": "the charge", "about": "These values are gathered from the members' own records, and the series may have further members that aren't given here. A pair of members is compared in the methods that have both. The methods disagree on it if two put it in opposite orders, each by more than any stated margin, and it's otherwise too close to tell if one is within that margin. Signs are counted likewise. A percentage is null where the mean size is within the margin. Agreement between methods doesn't show that they're right.", "quantities": [{"quantity": "the level above the valence band, in eV", "methods_and_checks": ["DFT, in supercells of 120 to 224 sites, with the screened hybrid HSE06, r²SCAN with 1/ε∞ of exact exchange (DD-r²SCAN), the middle-range hybrid HISS and plain r²SCAN. Each has its own band edges and its own curves, along the line between the two charges' minima. A small v is a vacancy. HSE06's levels passed their lab check, missing 55 measured ones, mostly in Si, Ge and GaN, by 0.13 eV on average (10% of the gap), while HISS's and r²SCAN's failed it. HSE06's differences within a host missed by 0.14 eV, nearly their own mean size, its only three in oxides were about 0.4 eV too shallow, and no gate oxide or silicon nitride was checked."], "members": [{"member": "(+1/0)", "HSE06": 1.68, "DD-r²SCAN": 1.83, "HISS": 1.9, "r²SCAN": 1.37}, {"member": "(0/-1)", "note": "Its own record has further notes. It's outside the gap in r²SCAN.", "HSE06": 2.17, "DD-r²SCAN": 2.32, "HISS": 2.42, "r²SCAN": 1.82}], "agreement": {"margin": 0.03, "all methods": {"on_each_member's_sign": {"agree": 2, "disagree": 0}, "on_each_pair's_order": {"disagree": 0}}, "DD-r²SCAN against HSE06": {"on_each_member's_sign": {"agree": 2, "disagree": 0}, "on_each_pair's_order": {"disagree": 0}, "mean_difference": 0.15, "mean_absolute_difference_as_percent_of_the_mean_size": 7.8, "mean_absolute_difference_in_changes_between_members_as_percent_of_their_mean_size": 0.0}, "HISS against HSE06": {"on_each_member's_sign": {"agree": 2, "disagree": 0}, "on_each_pair's_order": {"disagree": 0}, "mean_difference": 0.235, "mean_absolute_difference_as_percent_of_the_mean_size": 12.2, "mean_absolute_difference_in_changes_between_members_as_percent_of_their_mean_size": 6.1}, "r²SCAN against HSE06": {"on_each_member's_sign": {"agree": 2, "disagree": 0}, "on_each_pair's_order": {"disagree": 0}, "mean_difference": -0.33, "mean_absolute_difference_as_percent_of_the_mean_size": 17.1, "mean_absolute_difference_in_changes_between_members_as_percent_of_their_mean_size": 8.2}}}, {"quantity": "the mean of the two charges' relaxation energies, in eV", "methods_and_checks": ["DFT, in supercells of 120 to 224 sites, with the screened hybrid HSE06, r²SCAN with 1/ε∞ of exact exchange (DD-r²SCAN), the middle-range hybrid HISS and plain r²SCAN. Each has its own band edges and its own curves, along the line between the two charges' minima. A small v is a vacancy. These missed their lab check: 20 in HSE06, mostly in GaN, were too large by 0.17 eV on average (53% of their mean), as an offset and not a factor, though changes within a host were good to 28%."], "members": [{"member": "(+1/0)", "HSE06": 0.31, "DD-r²SCAN": 0.31, "HISS": 0.34, "r²SCAN": 0.27}, {"member": "(0/-1)", "note": "Its own record has further notes.", "HSE06": 0.29, "DD-r²SCAN": 0.29, "HISS": 0.34, "r²SCAN": 0.23}], "agreement": {"margin": 0.03, "all methods": {"on_each_member's_sign": {"agree": 2, "disagree": 0}, "on_each_pair's_order": {"agree": 0, "disagree": 0}}, "DD-r²SCAN against HSE06": {"on_each_member's_sign": {"agree": 2, "disagree": 0}, "on_each_pair's_order": {"agree": 0, "disagree": 0}, "mean_difference": 0.0, "mean_absolute_difference_as_percent_of_the_mean_size": 0.0, "mean_absolute_difference_in_changes_between_members_as_percent_of_their_mean_size": null}, "HISS against HSE06": {"on_each_member's_sign": {"agree": 2, "disagree": 0}, "on_each_pair's_order": {"agree": 0, "disagree": 0}, "mean_difference": 0.04, "mean_absolute_difference_as_percent_of_the_mean_size": 13.3, "mean_absolute_difference_in_changes_between_members_as_percent_of_their_mean_size": null}, "r²SCAN against HSE06": {"on_each_member's_sign": {"agree": 2, "disagree": 0}, "on_each_pair's_order": {"agree": 0, "disagree": 0}, "mean_difference": -0.05, "mean_absolute_difference_as_percent_of_the_mean_size": 16.7, "mean_absolute_difference_in_changes_between_members_as_percent_of_their_mean_size": null}}}, {"quantity": "the classical barrier to capturing an electron, in eV, where the level is in the gap and the curves give one under 2.5", "methods_and_checks": ["DFT, in supercells of 120 to 224 sites, with the screened hybrid HSE06, r²SCAN with 1/ε∞ of exact exchange (DD-r²SCAN), the middle-range hybrid HISS and plain r²SCAN. Each has its own band edges and its own curves, along the line between the two charges' minima. A small v is a vacancy. These missed their lab check: half of 16 in HSE06 were 0.12 to 2.3 eV where the measured activation energy is under 0.09, so a high one doesn't show that the real capture is slow."], "members": [{"member": "(+1/0)", "note": "HSE06's, DD-r²SCAN's, HISS's and r²SCAN's rest on an extended curve.", "HSE06": 0.04, "r²SCAN": 0.01}, {"member": "(0/-1)", "note": "Its own record has further notes.", "HSE06": 0.05, "DD-r²SCAN": 0.0, "HISS": 0.0}]}]}